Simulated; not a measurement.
{"formula": "MnPt0.25Rh0.75", "space_group": "Pm-3m", "property": "random alloy", "of": {"alloy": "MnPt1-xRhx", "x": 0.75}, "method": {"name": "r²SCAN on a special quasirandom cell of 64 atoms, at 0 K and without the entropy of mixing", "program": "The DFT code, and icet 4.0 for the arrangement", "known_error": "We have no test on such alloys, and in our tests on eight alloys of two metals, the mixing energy missed the measured or fitted one by 17 meV per atom on average, and by 48 in Cu–Au."}, "notes": ["In our tests on small cells of metals, the k-points left errors of up to 4 meV per atom in the mixing energy. That couldn't be checked here, and the error may be larger.", "The cell's spins were started in the antiferromagnetic order that was found for MnRh. No other start was tried, so a lower state may exist, and a real alloy's spins may be disordered. The mixing energy is taken from each end member's own lowest state, which for MnPt is antiferromagnetic.", "In our tests on metals, r²SCAN made strong magnets' moments 14% too large on average, and gave moments to many that have no magnetic order, which can also shift a mixing energy.", "Spin–orbit coupling is left out, though it is strong on Rh, and can change or remove the moments, and with them the order and any gap.", "The distances are means over each shared site's 8 nearest atoms.", "The formation energy is relative to antiferromagnetic δ-Mn (lower in r²SCAN than its usual form), fcc Pt and fcc Rh."], "values": {"mixing_energy_meV_per_atom": 18.7, "interaction_parameter_eV_per_shared_site": 0.199, "formation_energy_eV_per_atom": -0.486, "net_spin_moment_μB_per_atom": 0.0, "mean_sizes_of_spin_moments_in_atomic_spheres_μB": {"Mn": 3.96, "Pt": 0.09, "Rh": 0.15}, "density_g_per_cm3": 10.55, "volume_Å3_per_atom": 14.23, "volume_above_vegards_law_percent": 0.2, "mean_nearest_neighbour_distances_Å": {"Mn–Pt": 2.66, "Mn–Rh": 2.64}}, "structure": {"cell": {"a": 3.053}, "sites": [["Mn", "1a", 0, 0, 0], [{"Pt": 0.25, "Rh": 0.75}, "1b", 0.5, 0.5, 0.5]], "relaxed_in": "r²SCAN", "starting_structure": "one between the relaxed MnPt and MnRh, both begun in the structure of MnPt, which is a measured one from the Crystallography Open Database"}, "ground_state": {"method": "r²SCAN", "program": "dft", "energy_above_hull_meV_per_atom": 31}, "notes_on_the_results": {"notes": ["MnRh relaxes far from this structure, into space group Pm-3m, and the mixing energy and Vegard's law are taken from that form.", "Among measured and predicted phases the hull is of Mn4Rh3Pt (R-3m), and lies 12 meV per atom below those end members.", "The structure is the supercell's average, in MnPt's symmetry, and the atoms lie up to 0.05 Å from its sites. A learned potential took the relaxation's first steps, and DFT finished it.", "The crystal lies 31 meV per atom above another structure of this formula, one built by analogy with a form of Sc₄Rh₃Pt, in space group R-3m. That structure has a formation energy of −0.518 eV per atom and 14.3 Å³ per atom, and is listed with 8 atoms in its primitive cell. On its own mesh of k-points, that structure's gap is zero in r²SCAN."]}, "run_times": {"this_property": ["r²SCAN single point, 21 runs (spin-polarised): from 4 s (2 atoms, 2,592 k-points, light settings) to 34 s (8 atoms, 648 k-points, light settings) on 4 vCPUs, summing to 3.8 min.", "r²SCAN relaxation, 3 runs (spin-polarised): from 22 s (4 atoms, 640 k-points, 5 steps) to 32 s (2 atoms, 2,880 k-points, 6 steps) on 4 vCPUs (Intel Xeon), summing to 83 s.", "r²SCAN relaxation, 2 runs (spin-polarised): 7 s (4 atoms, 600 k-points, 7 steps) and 8 s (2 atoms, 6,656 k-points, 4 steps) on 16 vCPUs.", "r²SCAN single point (2 atoms, 2,420 k-points, spin-polarised, light settings): 5 s on 4 vCPUs (AMD EPYC 9R45).", "r²SCAN single point with band energies (4 atoms, 3,528 k-points, bands at 328 k-points, spin-polarised): 40 s on 4 vCPUs (Intel Xeon Platinum 8488C).", "r²SCAN single point with density of states (4 atoms, 2,304 k-points, spin-polarised): 5 s on 16 vCPUs (AMD EPYC).", "r²SCAN+SOC single point with density of states (4 atoms, 2,304 k-points): 11 s on one H100 GPU.", "The learned potential PET-OMat, first guess at the structure, which DFT may not use (2 atoms): 8 s on 4 vCPUs (Intel Xeon).", "r²SCAN single point, 14 runs (spin-polarised): from 6 s (2 atoms, 320 k-points) to 12 s (4 atoms, 1,458 k-points, light settings) on 4 vCPUs, summing to 2.1 min.", "r²SCAN single point, 3 runs (spin-polarised): from 11 s (8 atoms, 768 k-points, light settings) to 7.9 min (64 atoms, 120 k-points) on 16 vCPUs (AMD EPYC), summing to 8.9 min.", "r²SCAN relaxation, 3 runs (2 atoms, spin-polarised): from 13 s (1,134 k-points, 8 steps) to 26 s (3,168 k-points, 7 steps) on 4 vCPUs, summing to 52 s.", "r²SCAN relaxation, 9 runs (spin-polarised): from 9 s (4 atoms, 700 k-points, 4 steps) to 5.8 min (64 atoms, 48 k-points, 4 steps) on 16 vCPUs (AMD EPYC), summing to 8.4 min.", "r²SCAN single point with band energies (8 atoms, 2,048 k-points, bands at 213 k-points, spin-polarised): 28 s on 16 vCPUs (AMD EPYC).", "The learned potential PET-OMat, relaxations of the shaken end members, with the choice of their supercell (64 atoms): 15 s on 4 vCPUs (Intel Xeon).", "icet and the learned potential PET-OMat, search for a special quasirandom structure, and its relaxation to start DFT from (64 atoms): 20 s on 4 vCPUs (Intel Xeon).", "Together these used 5.5 vCPU-hours and 11 s of an H100.", "Of these, the runs added for a random alloy's supercell (methods run: r²SCAN, a learned potential) used 5.4 vCPU-hours.", "A calculation may also rest on runs that weren't added for it.", "Its runs, timed or not, include those on its pure end members."]}}